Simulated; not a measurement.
{"formula": "HfPd8Zn2", "space_group": "C2/m", "property": "electric field gradients and quadrupole couplings", "method": {"name": "r²SCAN", "program": "our DFT code", "known_error": "In our tests on 74 crystals, 83 quadrupole couplings of various elements lay typically 10% from the measured ones, and within 25% four times in five, though small ones can be far off."}, "notes": ["The gradients are for atoms at rest. Vzz is the tensor's principal value of largest size. A coupling is the size of eQVzz/h, for the isotope's tabulated quadrupole moment Q (Stone, IAEA, INDC(NDS)-0833, 2021). A site's number counts its element's sites in the structure's order.", "Spin–orbit coupling is left out, which can move the gradients at and beside Hf. In our tests it moved some heavy elements' by next to nothing, and Bi's in Bi₂Se₃ by over half."], "caution": "Some of these results are doubtful; see the notes after them.", "values": {"sites": {"Hf": {"Vzz_1e21_V_per_m2": -2.26, "asymmetry": 0.66, "isotope": "177Hf", "quadrupole_coupling_size_MHz": 184, "highest_NQR_line_MHz": 37.6}, "Pd1": {"Vzz_1e21_V_per_m2": 3.93, "asymmetry": 0.65, "isotope": "105Pd", "quadrupole_coupling_size_MHz": 62.8, "highest_NQR_line_MHz": 17.6}, "Pd2": {"Vzz_1e21_V_per_m2": 5.17, "asymmetry": 0.33, "isotope": "105Pd", "quadrupole_coupling_size_MHz": 82.4, "highest_NQR_line_MHz": 24.2}, "Pd3": {"Vzz_1e21_V_per_m2": -7.02, "asymmetry": 0.57, "isotope": "105Pd", "quadrupole_coupling_size_MHz": 112, "highest_NQR_line_MHz": 31.8}, "Pd4": {"Vzz_1e21_V_per_m2": -5.42, "asymmetry": 0.55, "isotope": "105Pd", "quadrupole_coupling_size_MHz": 86.5, "highest_NQR_line_MHz": 24.7}, "Zn": {"Vzz_1e21_V_per_m2": -1.82, "asymmetry": 0.25, "Vzz_axis": "at 26° to its shortest bond (to Pd)", "isotope": "67Zn", "quadrupole_coupling_size_MHz": 5.37, "highest_NQR_line_MHz": 1.59}}}, "structure": {"cell": {"a": 13.881, "b": 4.025, "c": 6.221, "beta": 107.86}, "sites": [["Hf", "2a", 0, 0, 0], ["Pd", "4i", 0.0998, 0, 0.463], ["Pd", "4i", 0.1813, 0, 0.9241], ["Pd", "4i", 0.3568, 0, 0.801], ["Pd", "4i", 0.4566, 0, 0.2719], ["Zn", "4i", 0.2776, 0, 0.3521]], "relaxed_in": "r²SCAN", "starting_structure": "a calculated one from the Alexandria database"}, "ground_state": {"method": "r²SCAN", "program": "our DFT code", "energy_above_hull_meV_per_atom": 57, "magnetic_order": "none"}, "notes_on_the_results": {"notes": ["The gradient at Pd1, Pd2, Pd3 and Pd4 is what is left of large parts that cancel. In our repeats of gradients over 0.3 × 10²¹ V/m² that passed our other checks, our DFT code's and VASP's sizes differed by over a quarter at 3 of 36 sites of Pd and 12 of 55 of Pt.", "At Hf, Pd1, Pd2, Pd3 and Pd4, a coarser mesh of k-points may change the gradient by up to a quarter, or by 0.04 × 10²¹ V/m² where it is small."]}, "run_times": {"this_property": ["Our DFT code, r²SCAN single point with electric field gradients, 2 runs (11 atoms): 33 s (576 k-points) and 50 s (1,250 k-points) on 16 vCPUs (Intel Xeon)."]}}